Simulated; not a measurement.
{"material": "amorphous Ge₀.₉Be₀.₁O₁.₉ on 4H-SiC", "family": "amorphous insulators on GaN and silicon carbide", "design": {"channel": "4H-SiC", "host": "Ge", "guest": "Be", "share": 0.1, "nitrogen": 0}, "what": "one periodic stack of amorphous Ge₀.₉Be₀.₁O₁.₉ and 4H-SiC(0001), with two interfaces", "formula": "Be4C120Ge34H24O84Si120", "method": "Quenched from the melt with the learned potential PET-MAD, and partly relaxed in r²SCAN with the channel's inner planes held. The barriers use this stack's line-up, HSE06 edges for the channel, and dielectric-dependent PBE0 edges for the vibrating glass. The channel is two mirrored halves, whose backs are capped with hydrogen and face each other across a gap.", "check_against_measurements": {"summary": "Barriers for holes were compared with 18 photoemission values from three groups, mostly of simple oxides on GaN. A change of insulator within one group's values was 0.63 eV off, against 1.03 eV for predicting no change, but among the metal oxides alone it was hardly better than predicting no change. Barriers for electrons failed the same check (1.6 eV off, no better than no change), and oxynitrides, the interface's own dipole and the other properties are unchecked.", "properties": {"barrier for holes": {"bar": "missed, with an error in a change of 0.63 eV, where 0.5 was allowed and predicting no change gives 1.03", "least_change_taken_as_resolved": "0.65 eV"}}, "failed": {"barrier for electrons": "an error in a change of 1.63 eV, against a bar of 0.50 and 1.60 for predicting no change"}}, "known_limit": "Against 12 measured cases on GaN and SiC, ten of this method's conduction edges were within about 0.8 eV, as often high as low. MgO's was about 3 eV too low, and that of an oxide of Al and Ti 1.5 eV too high. So a change in the barrier for electrons between insulators was no better than predicting none.", "caveats": ["By our own rule, a cell is partly crystallised if its cations' strongest Bragg peak is over half a perfect crystal's. Glassy ones have 0.15 to 0.4 of it, and some lie between.", "The hybrid's gaps of these glasses can miss those of real films by about 2 eV either way. Silica's is 9.9 eV against a measured 8.9 (Afanas'ev and Stesmans, 2000), and MgO's barriers on GaN are 2.3 eV for holes and 0.1 for electrons, against a measured 1.2 and 2.8 (Supardan and colleagues, 2019)."], "quench_ps": 14.4, "partly_crystallised": false, "strongest_bragg_peak_of_the_cations": 0.28, "barriers_ev": {"electrons": -0.18, "holes": 3.793}, "r2scan_gap_at_one_k_point_ev": 1.329, "largest_force_left_ev_angstrom": 0.298, "structure_from_learned_potential": {"lattice_angstrom": [[9.228, 5.328, 0.0], [-9.228, 5.328, 0.0], [0.0, 0.0, 47.28]], "sites_fractional": [["Si", 0.9949, 0.4984, 0.58], ["Si", 0.162, 0.824, 0.5799], ["Si", 0.997, 0.9987, 0.581], ["Si", 0.1703, 0.3423, 0.5814], ["Si", 0.3419, 0.6751, 0.5803], ["Si", 0.3296, 0.1576, 0.583], ["Si", 0.502, 0.5019, 0.5803], ["Si", 0.6677, 0.833, 0.5784], ["Si", 0.5026, 0.0012, 0.5781], ["Si", 0.6666, 0.3323, 0.5786], ["Si", 0.8296, 0.6617, 0.5783], ["Si", 0.8293, 0.1673, 0.5807], ["C", 0.1673, 0.662, 0.5666], ["C", 0.3302, 0.9951, 0.567], ["C", 0.167, 0.1683, 0.5691], ["C", 0.3368, 0.5045, 0.5668], ["C", 0.5037, 0.8365, 0.565], ["C", 0.4959, 0.3294, 0.568], ["C", 0.6665, 0.6663, 0.5654], ["C", 0.8339, 0.0019, 0.5667], ["C", 0.6662, 0.1678, 0.5651], ["C", 0.8315, 0.4983, 0.5649], ["C", 0.9984, 0.8324, 0.5668], ["C", 0.9993, 0.3329, 0.5674], ["Si", 0.1669, 0.6655, 0.5268], ["Si", 0.3325, 0.9993, 0.5269], ["Si", 0.167, 0.1672, 0.5278], ["Si", 0.3338, 0.5009, 0.5269], ["Si", 0.5004, 0.8336, 0.5259], ["Si", 0.4984, 0.332, 0.5273], ["Si", 0.6664, 0.6664, 0.5261], ["Si", 0.8337, 0.0007, 0.5267], ["Si", 0.6669, 0.167, 0.526], ["Si", 0.8331, 0.4996, 0.5258], ["Si", 0.9997, 0.8335, 0.5267], ["Si", 1.0, 0.3332, 0.5271], ["C", 0.1667, 0.5, 0.5132], ["C", 0.3333, 0.8333, 0.5132], ["C", 0.1667, 1.0, 0.5132], ["C", 0.3333, 0.3333, 0.5132], ["C", 0.5, 0.6667, 0.5132], ["C", 0.5, 0.1667, 0.5132], ["C", 0.6667, 0.5, 0.5132], ["C", 0.8333, 0.8333, 0.5132], ["C", 0.6667, 1.0, 0.5132], ["C", 0.8333, 0.3333, 0.5132], ["C", 0.0, 0.6667, 0.5132], ["C", 0.0, 0.1667, 0.5132], ["Si", 0.1667, 0.5, 0.4731], ["Si", 0.3333, 0.8333, 0.4731], ["Si", 0.1667, 1.0, 0.4731], ["Si", 0.3333, 0.3333, 0.4731], ["Si", 0.5, 0.6667, 0.4731], ["Si", 0.5, 0.1667, 0.4731], ["Si", 0.6667, 0.5, 0.4731], ["Si", 0.8333, 0.8333, 0.4731], ["Si", 0.6667, 1.0, 0.4731], ["Si", 0.8333, 0.3333, 0.4731], ["Si", 0.0, 0.6667, 0.4731], ["Si", 0.0, 0.1667, 0.4731], ["C", 0.1667, 0.6667, 0.4598], ["C", 0.3333, 0.0, 0.4598], ["C", 0.1667, 0.1667, 0.4598], ["C", 0.3333, 0.5, 0.4598], ["C", 0.5, 0.8333, 0.4598], ["C", 0.5, 0.3333, 0.4598], ["C", 0.6667, 0.6667, 0.4598], ["C", 0.8333, 0.0, 0.4598], ["C", 0.6667, 0.1667, 0.4598], ["C", 0.8333, 0.5, 0.4598], ["C", 0.0, 0.8333, 0.4598], ["C", 0.0, 0.3333, 0.4598], ["Si", 0.1667, 0.6667, 0.4198], ["Si", 0.3333, 0.0, 0.4198], ["Si", 0.1667, 0.1667, 0.4198], ["Si", 0.3333, 0.5, 0.4198], ["Si", 0.5, 0.8333, 0.4198], ["Si", 0.5, 0.3333, 0.4198], ["Si", 0.6667, 0.6667, 0.4198], ["Si", 0.8333, 0.0, 0.4198], ["Si", 0.6667, 0.1667, 0.4198], ["Si", 0.8333, 0.5, 0.4198], ["Si", 0.0, 0.8333, 0.4198], ["Si", 0.0, 0.3333, 0.4198], ["C", 1.0, 0.5, 0.4067], ["C", 0.1667, 0.8333, 0.4067], ["C", 0.0, 0.0, 0.4067], ["C", 0.1667, 0.3333, 0.4067], ["C", 0.3333, 0.6667, 0.4067], ["C", 0.3333, 0.1667, 0.4067], ["C", 0.5, 0.5, 0.4067], ["C", 0.6667, 0.8333, 0.4067], ["C", 0.5, 1.0, 0.4067], ["C", 0.6667, 0.3333, 0.4067], ["C", 0.8333, 0.6667, 0.4067], ["C", 0.8333, 0.1667, 0.4067], ["Si", 1.0, 0.5, 0.3666], ["Si", 0.1667, 0.8333, 0.3666], ["Si", 0.0, 0.0, 0.3666], ["Si", 0.1667, 0.3333, 0.3666], ["Si", 0.3333, 0.6667, 0.3666], ["Si", 0.3333, 0.1667, 0.3666], ["Si", 0.5, 0.5, 0.3666], ["Si", 0.6667, 0.8333, 0.3666], ["Si", 0.5, 1.0, 0.3666], ["Si", 0.6667, 0.3333, 0.3666], ["Si", 0.8333, 0.6667, 0.3666], ["Si", 0.8333, 0.1667, 0.3666], ["C", 0.1667, 0.6667, 0.3533], ["C", 0.3333, 0.0, 0.3533], ["C", 0.1667, 0.1667, 0.3533], ["C", 0.3333, 0.5, 0.3533], ["C", 0.5, 0.8333, 0.3533], ["C", 0.5, 0.3333, 0.3533], ["C", 0.6667, 0.6667, 0.3533], ["C", 0.8333, 0.0, 0.3533], ["C", 0.6667, 0.1667, 0.3533], ["C", 0.8333, 0.5, 0.3533], ["C", 0.0, 0.8333, 0.3533], ["C", 0.0, 0.3333, 0.3533], ["H", 0.1667, 0.6667, 0.3306], ["H", 0.3333, 0.0, 0.3306], ["H", 0.1667, 0.1667, 0.3306], ["H", 0.3333, 0.5, 0.3306], ["H", 0.5, 0.8333, 0.3306], ["H", 0.5, 0.3333, 0.3306], ["H", 0.6667, 0.6667, 0.3306], ["H", 0.8333, 0.0, 0.3306], ["H", 0.6667, 0.1667, 0.3306], ["H", 0.8333, 0.5, 0.3306], ["H", 0.0, 0.8333, 0.3306], ["H", 0.0, 0.3333, 0.3306], ["Si", 0.0038, 0.5072, 0.001], ["Si", 0.1676, 0.836, 0.0004], ["Si", 0.9993, 0.0014, 0.9991], ["Si", 0.1674, 0.3361, 0.0002], ["Si", 0.3335, 0.6701, 0.9998], ["Si", 0.3345, 0.1725, 0.0001], ["Si", 0.5073, 0.5091, 0.999], ["Si", 0.6677, 0.834, 0.9993], ["Si", 0.5014, 0.0106, 0.9976], ["Si", 0.669, 0.3395, 0.0003], ["Si", 0.8343, 0.6717, 0.0006], ["Si", 0.8374, 0.1743, 0.9998], ["C", 0.1692, 0.671, 0.0146], ["C", 0.3346, 0.0046, 0.013], ["C", 0.1669, 0.169, 0.0132], ["C", 0.336, 0.5036, 0.0126], ["C", 0.5011, 0.8403, 0.0115], ["C", 0.5017, 0.3388, 0.0135], ["C", 0.6691, 0.6714, 0.0147], ["C", 0.8334, 0.0042, 0.0128], ["C", 0.6687, 0.1712, 0.0129], ["C", 0.8352, 0.5039, 0.0134], ["C", 0.002, 0.8369, 0.0136], ["C", 0.0025, 0.3388, 0.0139], ["Si", 0.1672, 0.6673, 0.0536], ["Si", 0.3338, 0.0007, 0.0528], ["Si", 0.1667, 0.1668, 0.0529], ["Si", 0.3341, 0.5006, 0.0527], ["Si", 0.5003, 0.8352, 0.0522], ["Si", 0.5003, 0.3346, 0.053], ["Si", 0.6669, 0.6674, 0.0535], ["Si", 0.8331, 0.0005, 0.0527], ["Si", 0.6667, 0.1669, 0.0528], ["Si", 0.8334, 0.5005, 0.0532], ["Si", 0.0003, 0.8341, 0.0531], ["Si", 0.0004, 0.3341, 0.0533], ["C", 0.1667, 0.5, 0.0665], ["C", 0.3333, 0.8333, 0.0665], ["C", 0.1667, 1.0, 0.0665], ["C", 0.3333, 0.3333, 0.0665], ["C", 0.5, 0.6667, 0.0665], ["C", 0.5, 0.1667, 0.0665], ["C", 0.6667, 0.5, 0.0665], ["C", 0.8333, 0.8333, 0.0665], ["C", 0.6667, 1.0, 0.0665], ["C", 0.8333, 0.3333, 0.0665], ["C", 0.0, 0.6667, 0.0665], ["C", 0.0, 0.1667, 0.0665], ["Si", 0.1667, 0.5, 0.1065], ["Si", 0.3333, 0.8333, 0.1065], ["Si", 0.1667, 1.0, 0.1065], ["Si", 0.3333, 0.3333, 0.1065], ["Si", 0.5, 0.6667, 0.1065], ["Si", 0.5, 0.1667, 0.1065], ["Si", 0.6667, 0.5, 0.1065], ["Si", 0.8333, 0.8333, 0.1065], ["Si", 0.6667, 1.0, 0.1065], ["Si", 0.8333, 0.3333, 0.1065], ["Si", 0.0, 0.6667, 0.1065], ["Si", 0.0, 0.1667, 0.1065], ["C", 0.1667, 0.6667, 0.1198], ["C", 0.3333, 0.0, 0.1198], ["C", 0.1667, 0.1667, 0.1198], ["C", 0.3333, 0.5, 0.1198], ["C", 0.5, 0.8333, 0.1198], ["C", 0.5, 0.3333, 0.1198], ["C", 0.6667, 0.6667, 0.1198], ["C", 0.8333, 0.0, 0.1198], ["C", 0.6667, 0.1667, 0.1198], ["C", 0.8333, 0.5, 0.1198], ["C", 0.0, 0.8333, 0.1198], ["C", 0.0, 0.3333, 0.1198], ["Si", 0.1667, 0.6667, 0.1598], ["Si", 0.3333, 0.0, 0.1598], ["Si", 0.1667, 0.1667, 0.1598], ["Si", 0.3333, 0.5, 0.1598], ["Si", 0.5, 0.8333, 0.1598], ["Si", 0.5, 0.3333, 0.1598], ["Si", 0.6667, 0.6667, 0.1598], ["Si", 0.8333, 0.0, 0.1598], ["Si", 0.6667, 0.1667, 0.1598], ["Si", 0.8333, 0.5, 0.1598], ["Si", 0.0, 0.8333, 0.1598], ["Si", 0.0, 0.3333, 0.1598], ["C", 1.0, 0.5, 0.173], ["C", 0.1667, 0.8333, 0.173], ["C", 0.0, 0.0, 0.173], ["C", 0.1667, 0.3333, 0.173], ["C", 0.3333, 0.6667, 0.173], ["C", 0.3333, 0.1667, 0.173], ["C", 0.5, 0.5, 0.173], ["C", 0.6667, 0.8333, 0.173], ["C", 0.5, 1.0, 0.173], ["C", 0.6667, 0.3333, 0.173], ["C", 0.8333, 0.6667, 0.173], ["C", 0.8333, 0.1667, 0.173], ["Si", 1.0, 0.5, 0.213], ["Si", 0.1667, 0.8333, 0.213], ["Si", 0.0, 0.0, 0.213], ["Si", 0.1667, 0.3333, 0.213], ["Si", 0.3333, 0.6667, 0.213], ["Si", 0.3333, 0.1667, 0.213], ["Si", 0.5, 0.5, 0.213], ["Si", 0.6667, 0.8333, 0.213], ["Si", 0.5, 1.0, 0.213], ["Si", 0.6667, 0.3333, 0.213], ["Si", 0.8333, 0.6667, 0.213], ["Si", 0.8333, 0.1667, 0.213], ["C", 0.1667, 0.6667, 0.2264], ["C", 0.3333, 0.0, 0.2264], ["C", 0.1667, 0.1667, 0.2264], ["C", 0.3333, 0.5, 0.2264], ["C", 0.5, 0.8333, 0.2264], ["C", 0.5, 0.3333, 0.2264], ["C", 0.6667, 0.6667, 0.2264], ["C", 0.8333, 0.0, 0.2264], ["C", 0.6667, 0.1667, 0.2264], ["C", 0.8333, 0.5, 0.2264], ["C", 0.0, 0.8333, 0.2264], ["C", 0.0, 0.3333, 0.2264], ["H", 0.1667, 0.6667, 0.249], ["H", 0.3333, 0.0, 0.249], ["H", 0.1667, 0.1667, 0.249], ["H", 0.3333, 0.5, 0.249], ["H", 0.5, 0.8333, 0.249], ["H", 0.5, 0.3333, 0.249], ["H", 0.6667, 0.6667, 0.249], ["H", 0.8333, 0.0, 0.249], ["H", 0.6667, 0.1667, 0.249], ["H", 0.8333, 0.5, 0.249], ["H", 0.0, 0.8333, 0.249], ["H", 0.0, 0.3333, 0.249], ["O", 0.1386, 0.7963, 0.6133], ["Ge", 0.5222, 0.7436, 0.7609], ["O", 0.0032, 0.3182, 0.7554], ["O", 0.4151, 0.0262, 0.7731], ["O", 0.873, 0.7672, 0.7652], ["O", 0.7272, 0.4761, 0.7655], ["O", 0.7993, 0.0067, 0.8336], ["O", 0.972, 0.4989, 0.614], ["O", 0.5304, 0.6962, 0.6578], ["O", 0.9996, 0.7905, 0.9014], ["O", 0.1924, 0.607, 0.6574], ["O", 0.065, 0.4201, 0.9217], ["O", 0.3924, 0.6862, 0.7876], ["Ge", 0.1692, 0.6718, 0.9503], ["O", 0.6735, 0.8553, 0.786], ["Ge", 0.6282, 0.8837, 0.823], ["O", 0.8048, 0.636, 0.7108], ["O", 0.8122, 0.1676, 0.6146], ["Ge", 0.9768, 0.0264, 0.8351], ["O", 0.8064, 0.7641, 0.6585], ["O", 0.9978, 0.5446, 0.8746], ["Ge", 0.5042, 0.2015, 0.9489], ["O", 0.2837, 0.5108, 0.726], ["O", 0.6819, 0.5071, 0.6581], ["Ge", 0.5256, 0.833, 0.6367], ["Ge", 0.4799, 0.0912, 0.8071], ["Ge", 0.8208, 0.4908, 0.6346], ["O", 0.6023, 0.2723, 0.81], ["O", 0.5104, 0.5118, 0.6145], ["O", 0.9674, 0.1217, 0.9217], ["O", 0.326, 0.063, 0.8254], ["Ge", 0.5962, 0.4153, 0.8944], ["Ge", 0.1063, 0.728, 0.888], ["O", 0.3668, 0.4452, 0.8199], ["Be", 0.8151, 0.64, 0.6785], ["O", 0.6788, 0.3296, 0.6134], ["O", 0.1392, 0.2349, 0.7122], ["Ge", 0.314, 0.3876, 0.7047], ["O", 0.1811, 0.77, 0.805], ["Ge", 0.9641, 0.9219, 0.6491], ["O", 0.9939, 0.9991, 0.9657], ["Ge", 0.5235, 0.5495, 0.8395], ["O", 0.8517, 0.1967, 0.9654], ["Ge", 0.6905, 0.6765, 0.9464], ["O", 0.4443, 0.0706, 0.7154], ["O", 0.6388, 0.9921, 0.6566], ["Ge", 0.2063, 0.6338, 0.7919], ["Ge", 0.0079, 0.2694, 0.9436], ["O", 0.9917, 0.0402, 0.7959], ["Ge", 0.492, 0.2322, 0.6958], ["O", 0.5805, 0.6341, 0.7461], ["Ge", 0.8411, 0.7904, 0.8848], ["O", 0.3181, 0.668, 0.9654], ["O", 0.1581, 0.3303, 0.9659], ["Ge", 0.6646, 0.1497, 0.6373], ["O", 0.1368, 0.6168, 0.7578], ["O", 0.2072, 0.7084, 0.915], ["O", 0.8689, 0.5038, 0.8235], ["O", 0.5069, 0.8612, 0.7376], ["Be", 0.9338, 0.1172, 0.8891], ["O", 0.0162, 0.5219, 0.9665], ["O", 0.6677, 0.563, 0.9172], ["O", 0.9839, 0.9946, 0.6155], ["Ge", 0.8376, 0.3521, 0.6933], ["Ge", 0.0075, 0.1859, 0.6866], ["O", 0.1854, 0.374, 0.6152], ["Ge", 0.1087, 0.4777, 0.7353], ["O", 0.3211, 0.4305, 0.6688], ["O", 0.6795, 0.3259, 0.708], ["O", 0.3269, 0.8848, 0.6558], ["O", 0.3464, 0.1809, 0.9656], ["O", 0.6626, 0.821, 0.613], ["Ge", 0.186, 0.8865, 0.8312], ["O", 0.9125, 0.2374, 0.8771], ["O", 0.5282, 0.529, 0.9653], ["Ge", 0.1433, 0.7405, 0.6485], ["O", 0.2069, 0.4683, 0.8666], ["Ge", 0.7194, 0.4568, 0.8027], ["O", 0.112, 0.2075, 0.8398], ["O", 0.6947, 0.1482, 0.756], ["O", 0.3191, 0.13, 0.6172], ["O", 0.0298, 0.3127, 0.6622], ["Ge", 0.1954, 0.4519, 0.6484], ["Be", 0.8485, 0.4808, 0.8551], ["O", 0.6618, 0.3378, 0.9658], ["O", 0.1676, 0.8221, 0.9661], ["O", 0.5279, 0.1693, 0.6581], ["O", 0.8533, 0.1914, 0.7046], ["O", 0.5197, 0.0066, 0.6126], ["Ge", 0.1957, 0.3905, 0.8328], ["O", 0.8067, 0.635, 0.6125], ["Ge", 0.0441, 0.41, 0.8845], ["O", 0.8606, 0.0065, 0.7424], ["Ge", 0.3272, 0.0536, 0.6508], ["O", 0.8037, 0.8338, 0.9224], ["O", 0.9335, 0.0138, 0.6759], ["O", 0.5021, 0.2469, 0.9139], ["Ge", 0.7427, 0.6201, 0.7443], ["O", 0.0001, 0.4847, 0.7078], ["O", 0.6651, 0.8154, 0.9655], ["O", 0.549, 0.7273, 0.8437], ["Ge", 0.6361, 0.6337, 0.6399], ["O", 0.8298, 0.6726, 0.9666], ["O", 0.1227, 0.4687, 0.81], ["Ge", 0.865, 0.9188, 0.7736], ["O", 0.4882, 0.4533, 0.8714], ["O", 0.0223, 0.8835, 0.8357], ["Be", 0.9197, 0.9735, 0.9375], ["O", 0.5028, 0.0417, 0.9631], ["O", 0.9439, 0.9944, 0.8746], ["Ge", 0.5145, 0.0286, 0.7439], ["O", 0.6575, 0.5723, 0.8158], ["O", 0.8036, 0.3313, 0.6568], ["O", 0.3184, 0.1609, 0.6784], ["O", 0.1178, 0.912, 0.658], ["O", 0.2311, 0.8293, 0.8625], ["O", 0.9523, 0.6257, 0.6606], ["O", 0.4603, 0.367, 0.7141], ["Ge", 0.8528, 0.1647, 0.7429], ["O", 0.526, 0.9683, 0.8225], ["O", 0.3694, 0.7082, 0.6142], ["O", 0.7204, 0.4025, 0.8742]]}, "structure_after_r2scan": {"lattice_angstrom": [[9.228, 5.328, 0.0], [-9.228, 5.328, 0.0], [0.0, 0.0, 47.28]], "sites_fractional": [["Si", 0.9946, 0.496, 0.5795], ["Si", 0.1609, 0.822, 0.5796], ["Si", 0.9961, 0.9967, 0.5805], ["Si", 0.1699, 0.3404, 0.5811], ["Si", 0.341, 0.673, 0.5799], ["Si", 0.3281, 0.1557, 0.5824], ["Si", 0.5005, 0.4988, 0.5796], ["Si", 0.667, 0.8307, 0.578], ["Si", 0.501, 0.0, 0.5776], ["Si", 0.6652, 0.3293, 0.5781], ["Si", 0.8284, 0.6597, 0.5779], ["Si", 0.828, 0.1641, 0.5803], ["C", 0.1667, 0.6605, 0.5665], ["C", 0.3288, 0.9932, 0.5669], ["C", 0.166, 0.1667, 0.569], ["C", 0.3358, 0.5025, 0.5667], ["C", 0.5032, 0.8352, 0.5651], ["C", 0.495, 0.3271, 0.5678], ["C", 0.6656, 0.6642, 0.5652], ["C", 0.833, 0.9996, 0.5666], ["C", 0.6656, 0.1657, 0.5649], ["C", 0.8309, 0.4965, 0.5649], ["C", 0.9974, 0.8306, 0.5669], ["C", 0.9986, 0.3305, 0.5675], ["Si", 0.1669, 0.6651, 0.5266], ["Si", 0.3321, 0.9988, 0.5267], ["Si", 0.1667, 0.1669, 0.5276], ["Si", 0.3337, 0.5007, 0.5267], ["Si", 0.5004, 0.8335, 0.5259], ["Si", 0.4983, 0.3315, 0.527], ["Si", 0.6663, 0.6661, 0.5259], ["Si", 0.8334, 0.0003, 0.5266], ["Si", 0.6668, 0.1666, 0.5258], ["Si", 0.833, 0.4992, 0.5258], ["Si", 0.9994, 0.833, 0.5266], ["Si", 0.9998, 0.3327, 0.527], ["C", 0.1667, 0.5, 0.5132], ["C", 0.3333, 0.8333, 0.5132], ["C", 0.1667, 1.0, 0.5132], ["C", 0.3333, 0.3333, 0.5132], ["C", 0.5, 0.6667, 0.5132], ["C", 0.5, 0.1667, 0.5132], ["C", 0.6667, 0.5, 0.5132], ["C", 0.8333, 0.8333, 0.5132], ["C", 0.6667, 1.0, 0.5132], ["C", 0.8333, 0.3333, 0.5132], ["C", 0.0, 0.6667, 0.5132], ["C", 0.0, 0.1667, 0.5132], ["Si", 0.1667, 0.5, 0.4731], ["Si", 0.3333, 0.8333, 0.4731], ["Si", 0.1667, 1.0, 0.4731], ["Si", 0.3333, 0.3333, 0.4731], ["Si", 0.5, 0.6667, 0.4731], ["Si", 0.5, 0.1667, 0.4731], ["Si", 0.6667, 0.5, 0.4731], ["Si", 0.8333, 0.8333, 0.4731], ["Si", 0.6667, 1.0, 0.4731], ["Si", 0.8333, 0.3333, 0.4731], ["Si", 0.0, 0.6667, 0.4731], ["Si", 0.0, 0.1667, 0.4731], ["C", 0.1667, 0.6667, 0.4598], ["C", 0.3333, 0.0, 0.4598], ["C", 0.1667, 0.1667, 0.4598], ["C", 0.3333, 0.5, 0.4598], ["C", 0.5, 0.8333, 0.4598], ["C", 0.5, 0.3333, 0.4598], ["C", 0.6667, 0.6667, 0.4598], ["C", 0.8333, 0.0, 0.4598], ["C", 0.6667, 0.1667, 0.4598], ["C", 0.8333, 0.5, 0.4598], ["C", 0.0, 0.8333, 0.4598], ["C", 0.0, 0.3333, 0.4598], ["Si", 0.1667, 0.6667, 0.4198], ["Si", 0.3333, 0.0, 0.4198], ["Si", 0.1667, 0.1667, 0.4198], ["Si", 0.3333, 0.5, 0.4198], ["Si", 0.5, 0.8333, 0.4198], ["Si", 0.5, 0.3333, 0.4198], ["Si", 0.6667, 0.6667, 0.4198], ["Si", 0.8333, 0.0, 0.4198], ["Si", 0.6667, 0.1667, 0.4198], ["Si", 0.8333, 0.5, 0.4198], ["Si", 0.0, 0.8333, 0.4198], ["Si", 0.0, 0.3333, 0.4198], ["C", 1.0, 0.5, 0.4067], ["C", 0.1667, 0.8333, 0.4067], ["C", 0.0, 0.0, 0.4067], ["C", 0.1667, 0.3333, 0.4067], ["C", 0.3333, 0.6667, 0.4067], ["C", 0.3333, 0.1667, 0.4067], ["C", 0.5, 0.5, 0.4067], ["C", 0.6667, 0.8333, 0.4067], ["C", 0.5, 1.0, 0.4067], ["C", 0.6667, 0.3333, 0.4067], ["C", 0.8333, 0.6667, 0.4067], ["C", 0.8333, 0.1667, 0.4067], ["Si", 1.0, 0.5, 0.3666], ["Si", 0.1667, 0.8333, 0.3666], ["Si", 0.0, 0.0, 0.3666], ["Si", 0.1667, 0.3333, 0.3666], ["Si", 0.3333, 0.6667, 0.3666], ["Si", 0.3333, 0.1667, 0.3666], ["Si", 0.5, 0.5, 0.3666], ["Si", 0.6667, 0.8333, 0.3666], ["Si", 0.5, 1.0, 0.3666], ["Si", 0.6667, 0.3333, 0.3666], ["Si", 0.8333, 0.6667, 0.3666], ["Si", 0.8333, 0.1667, 0.3666], ["C", 0.1667, 0.6667, 0.3533], ["C", 0.3333, 0.0, 0.3533], ["C", 0.1667, 0.1667, 0.3533], ["C", 0.3333, 0.5, 0.3533], ["C", 0.5, 0.8333, 0.3533], ["C", 0.5, 0.3333, 0.3533], ["C", 0.6667, 0.6667, 0.3533], ["C", 0.8333, 0.0, 0.3533], ["C", 0.6667, 0.1667, 0.3533], ["C", 0.8333, 0.5, 0.3533], ["C", 0.0, 0.8333, 0.3533], ["C", 0.0, 0.3333, 0.3533], ["H", 0.1667, 0.6667, 0.3306], ["H", 0.3333, 0.0, 0.3306], ["H", 0.1667, 0.1667, 0.3306], ["H", 0.3333, 0.5, 0.3306], ["H", 0.5, 0.8333, 0.3306], ["H", 0.5, 0.3333, 0.3306], ["H", 0.6667, 0.6667, 0.3306], ["H", 0.8333, 0.0, 0.3306], ["H", 0.6667, 0.1667, 0.3306], ["H", 0.8333, 0.5, 0.3306], ["H", 0.0, 0.8333, 0.3306], ["H", 0.0, 0.3333, 0.3306], ["Si", 0.0027, 0.5031, 0.001], ["Si", 0.1668, 0.8343, 0.0004], ["Si", 0.0009, 0.0009, 0.0007], ["Si", 0.1659, 0.3335, 0.9997], ["Si", 0.3342, 0.6693, 0.0001], ["Si", 0.3335, 0.1702, 0.0002], ["Si", 0.5036, 0.5033, 0.9996], ["Si", 0.6652, 0.8329, 0.0009], ["Si", 0.5009, 0.0085, 0.998], ["Si", 0.6698, 0.3379, 0.0008], ["Si", 0.8339, 0.6677, 0.0014], ["Si", 0.8359, 0.1698, 0.9999], ["C", 0.1684, 0.6689, 0.0142], ["C", 0.3334, 0.0025, 0.0127], ["C", 0.1677, 0.1691, 0.0133], ["C", 0.3347, 0.5013, 0.012], ["C", 0.5001, 0.8391, 0.012], ["C", 0.5014, 0.3362, 0.0134], ["C", 0.6671, 0.6679, 0.0144], ["C", 0.8328, 0.0015, 0.0131], ["C", 0.6687, 0.1692, 0.0127], ["C", 0.8358, 0.5018, 0.0135], ["C", 0.0012, 0.8343, 0.0135], ["C", 0.0013, 0.3354, 0.0134], ["Si", 0.167, 0.667, 0.0536], ["Si", 0.3334, 0.0002, 0.0529], ["Si", 0.1672, 0.1672, 0.0532], ["Si", 0.3335, 0.4999, 0.0528], ["Si", 0.4998, 0.8351, 0.0527], ["Si", 0.5001, 0.3341, 0.0532], ["Si", 0.6665, 0.6665, 0.0537], ["Si", 0.8329, 0.0001, 0.0531], ["Si", 0.6668, 0.1665, 0.053], ["Si", 0.8336, 0.5, 0.0535], ["Si", 0.0003, 0.8334, 0.0534], ["Si", 0.0002, 0.3335, 0.0533], ["C", 0.1667, 0.5, 0.0665], ["C", 0.3333, 0.8333, 0.0665], ["C", 0.1667, 1.0, 0.0665], ["C", 0.3333, 0.3333, 0.0665], ["C", 0.5, 0.6667, 0.0665], ["C", 0.5, 0.1667, 0.0665], ["C", 0.6667, 0.5, 0.0665], ["C", 0.8333, 0.8333, 0.0665], ["C", 0.6667, 1.0, 0.0665], ["C", 0.8333, 0.3333, 0.0665], ["C", 0.0, 0.6667, 0.0665], ["C", 0.0, 0.1667, 0.0665], ["Si", 0.1667, 0.5, 0.1065], ["Si", 0.3333, 0.8333, 0.1065], ["Si", 0.1667, 1.0, 0.1065], ["Si", 0.3333, 0.3333, 0.1065], ["Si", 0.5, 0.6667, 0.1065], ["Si", 0.5, 0.1667, 0.1065], ["Si", 0.6667, 0.5, 0.1065], ["Si", 0.8333, 0.8333, 0.1065], ["Si", 0.6667, 1.0, 0.1065], ["Si", 0.8333, 0.3333, 0.1065], ["Si", 0.0, 0.6667, 0.1065], ["Si", 0.0, 0.1667, 0.1065], ["C", 0.1667, 0.6667, 0.1198], ["C", 0.3333, 0.0, 0.1198], ["C", 0.1667, 0.1667, 0.1198], ["C", 0.3333, 0.5, 0.1198], ["C", 0.5, 0.8333, 0.1198], ["C", 0.5, 0.3333, 0.1198], ["C", 0.6667, 0.6667, 0.1198], ["C", 0.8333, 0.0, 0.1198], ["C", 0.6667, 0.1667, 0.1198], ["C", 0.8333, 0.5, 0.1198], ["C", 0.0, 0.8333, 0.1198], ["C", 0.0, 0.3333, 0.1198], ["Si", 0.1667, 0.6667, 0.1598], ["Si", 0.3333, 0.0, 0.1598], ["Si", 0.1667, 0.1667, 0.1598], ["Si", 0.3333, 0.5, 0.1598], ["Si", 0.5, 0.8333, 0.1598], ["Si", 0.5, 0.3333, 0.1598], ["Si", 0.6667, 0.6667, 0.1598], ["Si", 0.8333, 0.0, 0.1598], ["Si", 0.6667, 0.1667, 0.1598], ["Si", 0.8333, 0.5, 0.1598], ["Si", 0.0, 0.8333, 0.1598], ["Si", 0.0, 0.3333, 0.1598], ["C", 1.0, 0.5, 0.173], ["C", 0.1667, 0.8333, 0.173], ["C", 0.0, 0.0, 0.173], ["C", 0.1667, 0.3333, 0.173], ["C", 0.3333, 0.6667, 0.173], ["C", 0.3333, 0.1667, 0.173], ["C", 0.5, 0.5, 0.173], ["C", 0.6667, 0.8333, 0.173], ["C", 0.5, 1.0, 0.173], ["C", 0.6667, 0.3333, 0.173], ["C", 0.8333, 0.6667, 0.173], ["C", 0.8333, 0.1667, 0.173], ["Si", 1.0, 0.5, 0.213], ["Si", 0.1667, 0.8333, 0.213], ["Si", 0.0, 0.0, 0.213], ["Si", 0.1667, 0.3333, 0.213], ["Si", 0.3333, 0.6667, 0.213], ["Si", 0.3333, 0.1667, 0.213], ["Si", 0.5, 0.5, 0.213], ["Si", 0.6667, 0.8333, 0.213], ["Si", 0.5, 1.0, 0.213], ["Si", 0.6667, 0.3333, 0.213], ["Si", 0.8333, 0.6667, 0.213], ["Si", 0.8333, 0.1667, 0.213], ["C", 0.1667, 0.6667, 0.2264], ["C", 0.3333, 0.0, 0.2264], ["C", 0.1667, 0.1667, 0.2264], ["C", 0.3333, 0.5, 0.2264], ["C", 0.5, 0.8333, 0.2264], ["C", 0.5, 0.3333, 0.2264], ["C", 0.6667, 0.6667, 0.2264], ["C", 0.8333, 0.0, 0.2264], ["C", 0.6667, 0.1667, 0.2264], ["C", 0.8333, 0.5, 0.2264], ["C", 0.0, 0.8333, 0.2264], ["C", 0.0, 0.3333, 0.2264], ["H", 0.1667, 0.6667, 0.249], ["H", 0.3333, 0.0, 0.249], ["H", 0.1667, 0.1667, 0.249], ["H", 0.3333, 0.5, 0.249], ["H", 0.5, 0.8333, 0.249], ["H", 0.5, 0.3333, 0.249], ["H", 0.6667, 0.6667, 0.249], ["H", 0.8333, 0.0, 0.249], ["H", 0.6667, 0.1667, 0.249], ["H", 0.8333, 0.5, 0.249], ["H", 0.0, 0.8333, 0.249], ["H", 0.0, 0.3333, 0.249], ["O", 0.1341, 0.7899, 0.613], ["Ge", 0.4546, 0.6633, 0.7524], ["O", 0.969, 0.2699, 0.7545], ["O", 0.3836, 0.9564, 0.771], ["O", 0.8403, 0.7196, 0.763], ["O", 0.6973, 0.4275, 0.7629], ["O", 0.7624, 0.918, 0.8316], ["O", 0.9716, 0.493, 0.6138], ["O", 0.5304, 0.6849, 0.6574], ["O", 0.949, 0.693, 0.9018], ["O", 0.1931, 0.6037, 0.6578], ["O", 0.0285, 0.383, 0.9183], ["O", 0.3633, 0.6266, 0.7853], ["Ge", 0.1684, 0.6673, 0.9516], ["O", 0.6311, 0.8012, 0.7799], ["Ge", 0.591, 0.8178, 0.8166], ["O", 0.7998, 0.5992, 0.7093], ["O", 0.807, 0.1596, 0.6145], ["Ge", 0.9413, 0.961, 0.8258], ["O", 0.8047, 0.7562, 0.6589], ["O", 0.9984, 0.5001, 0.8687], ["Ge", 0.5066, 0.2002, 0.9504], ["O", 0.2811, 0.4922, 0.7309], ["O", 0.6808, 0.4984, 0.6572], ["Ge", 0.5251, 0.8209, 0.6366], ["Ge", 0.4539, 0.0344, 0.8037], ["Ge", 0.8192, 0.4821, 0.6336], ["O", 0.5682, 0.2184, 0.8065], ["O", 0.5085, 0.5063, 0.614], ["O", 0.9679, 0.103, 0.9202], ["O", 0.298, 0.0073, 0.8217], ["Ge", 0.5933, 0.4115, 0.8932], ["Ge", 0.0865, 0.6713, 0.8875], ["O", 0.3346, 0.3624, 0.8186], ["Be", 0.8143, 0.6275, 0.677], ["O", 0.6768, 0.3238, 0.6132], ["O", 0.1252, 0.2397, 0.7122], ["Ge", 0.3109, 0.3702, 0.7046], ["O", 0.1641, 0.6958, 0.8134], ["Ge", 0.9595, 0.9129, 0.648], ["O", 0.0065, 0.0071, 0.9671], ["Ge", 0.4906, 0.491, 0.8358], ["O", 0.8469, 0.1795, 0.9648], ["Ge", 0.6793, 0.6724, 0.9509], ["O", 0.4216, 0.0404, 0.714], ["O", 0.6314, 0.9824, 0.656], ["Ge", 0.1784, 0.5686, 0.7936], ["Ge", 0.0023, 0.2519, 0.9435], ["O", 0.9505, 0.9919, 0.7889], ["Ge", 0.4811, 0.2073, 0.695], ["O", 0.5624, 0.596, 0.7407], ["Ge", 0.8327, 0.7583, 0.8971], ["O", 0.3218, 0.67, 0.9653], ["O", 0.1563, 0.3277, 0.9647], ["Ge", 0.6571, 0.1402, 0.6361], ["O", 0.1008, 0.5618, 0.761], ["O", 0.1942, 0.6773, 0.9152], ["O", 0.8435, 0.4438, 0.8195], ["O", 0.4591, 0.802, 0.7323], ["Be", 0.9046, 0.0604, 0.8887], ["O", 0.0159, 0.5137, 0.9659], ["O", 0.6639, 0.5906, 0.9106], ["O", 0.9814, 0.9917, 0.6153], ["Ge", 0.8265, 0.3382, 0.693], ["Ge", 0.0011, 0.1799, 0.6842], ["O", 0.1891, 0.3722, 0.6152], ["Ge", 0.0865, 0.4333, 0.7364], ["O", 0.3171, 0.428, 0.6702], ["O", 0.6658, 0.2945, 0.709], ["O", 0.3213, 0.8799, 0.6557], ["O", 0.3471, 0.181, 0.9653], ["O", 0.6625, 0.8155, 0.6129], ["Ge", 0.1594, 0.8365, 0.8305], ["O", 0.8843, 0.1772, 0.8738], ["O", 0.5217, 0.5172, 0.9644], ["Ge", 0.1409, 0.7342, 0.6479], ["O", 0.1816, 0.3892, 0.8662], ["Ge", 0.692, 0.4025, 0.7996], ["O", 0.0724, 0.1289, 0.8386], ["O", 0.6613, 0.0885, 0.7531], ["O", 0.3138, 0.1273, 0.6168], ["O", 0.027, 0.308, 0.6602], ["Ge", 0.1953, 0.4498, 0.6478], ["Be", 0.8427, 0.4501, 0.8511], ["O", 0.6648, 0.3383, 0.9659], ["O", 0.1645, 0.8185, 0.9654], ["O", 0.5203, 0.16, 0.6579], ["O", 0.8393, 0.1707, 0.7016], ["O", 0.5139, 0.0065, 0.6122], ["Ge", 0.1655, 0.3147, 0.8321], ["O", 0.8035, 0.63, 0.6125], ["Ge", 0.0178, 0.3495, 0.8821], ["O", 0.8286, 0.9614, 0.7363], ["Ge", 0.3181, 0.0459, 0.6496], ["O", 0.8125, 0.8282, 0.9287], ["O", 0.9367, 0.007, 0.6756], ["O", 0.5147, 0.2572, 0.9149], ["Ge", 0.7185, 0.572, 0.7411], ["O", 0.994, 0.4586, 0.7083], ["O", 0.654, 0.8111, 0.9666], ["O", 0.5029, 0.6624, 0.8379], ["Ge", 0.6382, 0.6261, 0.6386], ["O", 0.8218, 0.66, 0.9669], ["O", 0.0966, 0.3987, 0.8102], ["Ge", 0.8172, 0.8656, 0.767], ["O", 0.4688, 0.419, 0.8701], ["O", 0.9888, 0.8248, 0.8304], ["Be", 0.9292, 0.9745, 0.9405], ["O", 0.503, 0.0391, 0.9629], ["O", 0.8852, 0.9108, 0.8765], ["Ge", 0.4819, 0.9743, 0.7402], ["O", 0.633, 0.5181, 0.8143], ["O", 0.7973, 0.3218, 0.6567], ["O", 0.3084, 0.1503, 0.6781], ["O", 0.1121, 0.9035, 0.6574], ["O", 0.195, 0.8132, 0.8658], ["O", 0.9508, 0.6158, 0.6602], ["O", 0.4497, 0.3405, 0.715], ["Ge", 0.8235, 0.1216, 0.7387], ["O", 0.5118, 0.9245, 0.8207], ["O", 0.3682, 0.7037, 0.6143], ["O", 0.7327, 0.428, 0.8733]]}, "definitions": "The barrier for holes is the channel's valence edge less the insulator's, and that for electrons is the insulator's conduction edge less the channel's. By our own rule, the glass's valence edge passes over one filled level for every 20 anions, which in oxides usually puts it 0.2 to 0.7 eV under the highest, and with nitrogen can put it further. Its conduction edge passes over up to as many empty levels that are spread over fewer than ten atoms.", "run_times": ["r²SCAN and HSE06 on the channel's crystal (8 atoms): 8 s on 16 vCPUs (Intel Xeon).", "melt, quench and vibrations of the glass with PET-MAD, 6 runs (116 atoms): 1,809 to 2,325 s each on 4 vCPUs (AMD EPYC).", "r²SCAN relaxation of the glass in the DFT code, 6 runs (116 atoms): 219 to 314 s each on 16 vCPUs (Intel Xeon).", "levels of the glass in the DFT code, once with HSE06 and twice with dielectric-dependent PBE0, 6 runs (116 atoms): 659 to 885 s each on 16 vCPUs (Intel Xeon).", "melt and quench of the insulator on the channel with PET-MAD, 10 runs (290 atoms): 840 to 2,121 s each on 16 vCPUs (AMD EPYC, Intel Xeon).", "r²SCAN relaxation of the stack in the DFT code, 10 runs (386 atoms): 261 to 732 s each on 16 vCPUs (Intel Xeon)."]}